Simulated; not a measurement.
{"formula": "BaSi2TeO8", "space_group": "C2/m", "property": "lattice thermal conductivity", "of": {"temperature_K": 300}, "method": {"name": "harmonic phonons by finite displacements in r²SCAN", "program": "Our DFT code for the forces and phonopy 4.13 for the interpolation, with our own scripts for the force constants and sums", "known_error": "In our tests of r²SCAN, 11 of 136 crystals with a measured structure had an imaginary mode, and in 7 crystals whose lowest mode was at 20i to 73i cm⁻¹, VASP's lay within 9 cm⁻¹ of it."}, "notes": ["Wavevectors q are in the reciprocal axes of the conventional cell.", "The values leave out spin–orbit coupling.", "The remaining notes are on the crystal's structure and ground state.", "The gap in r²SCAN is typically 20 to 30% too narrow, by our tests."], "caution": "Some of these results are doubtful; see the notes after them.", "structure": {"cell": {"a": 8.085, "b": 5.261, "c": 7.992, "beta": 93.94}, "sites": [["Ba", "2a", 0, 0, 0], ["Si", "4i", 0.3669, 0, 0.7025], ["Te", "2c", 0, 0, 0.5], ["O", "4i", 0.2318, 0, 0.5405], ["O", "4i", 0.3119, 0, 0.8867], ["O", "8j", 0.0153, 0.2472, 0.3259]], "relaxed_in": "r²SCAN", "starting_structure": "a calculated one from the Alexandria database"}, "values": {"conductivity_W_per_m_K": null}, "ground_state": {"method": "r²SCAN", "program": "our DFT code", "energy_above_hull_meV_per_atom": 68, "magnetic_order": "none"}, "notes_on_the_results": {"notes": ["No conductivity was calculated, since the Boltzmann equation needs every phonon to be real.", "There are imaginary modes at 1 of the 6 wavevectors that were calculated. The lowest calculated mode is 38i cm⁻¹ at q = (1, 0, 1/2). It has 70% of its kinetic energy on Ba and 29% on O, and moves the atoms mostly along b. Ba moves furthest. So the crystal would distort at 0 K, unless zero-point motion prevents it. Heat can make such a structure stable, which harmonic phonons can't show."]}, "run_times": {"this_property": ["Our DFT code, r²SCAN single point, 27 runs (12 atoms, 128 k-points): 15 to 54 s each on 4 vCPUs (Intel Xeon), summing to 14 min.", "Our DFT code, r²SCAN single point, 74 runs (24 atoms, 64 k-points): 10 to 25 s each on 16 vCPUs, summing to 22 min.", "Our DFT code, r²SCAN DFPT permittivity and Born charges with their ground state (12 atoms, 63 k-points, further k-points of its own for the field's response): 22 s on 16 vCPUs (Intel Xeon).", "phonopy, phonon spectrum and thermal properties from given force constants (12 atoms): 4 s on 4 vCPUs (AMD EPYC).", "phonopy, phonon density of states from given force constants (12 atoms): 4 s on 4 vCPUs (Intel Xeon).", "Together these used 6.8 vCPU-hours."]}}